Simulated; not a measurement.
{"formula": "MgZn3S4", "space_group": "I-42m", "property": "Pockels effect", "method": {"name": "r²SCAN perturbation theory for χ⁽²⁾, the Raman tensors, the Born charges and the vibrations at Γ, in a clamped cell at 0 K and at low optical frequency", "program": "The DFT code, with our own scripts for combining those by Veithen, Gonze and Ghosez's formula", "known_error": "In our tests on ten bulk crystals with gaps over 1.5 eV in r²SCAN, a main entry was typically 16% from the measured one and 0.6 to 1.3 times it, but three or four times off against films of AlN and GaN, and other entries were rougher."}, "notes": ["r is in Voigt's notation, with x, y and z along a, b and c. Symmetry gives the entries that aren't listed, and all change sign in the inverted crystal.", "Each largest value is over all polarisations of the light and directions of the field. The field's sense, which isn't given, is the one that makes r positive, and its parts' signs follow that.", "A field E changes the refractive index n by −n³rE/2.", "The remaining notes are on the crystal's structure and ground state.", "The gap in r²SCAN is typically 20 to 30% too narrow, by our tests."], "values": {"largest_r_pm_per_V": 1.57, "largest_n3r_pm_per_V": 17.3, "largest_n3r_over_the_permittivity_along_the_field_pm_per_V": 2.18, "of_the_largest_r": {"light_polarised": "at θ = 56° from z and φ = 45° from x", "field": "at θ = 53° from z and φ = 45° from x", "electrons_part_pm_per_V": 1.29, "ions_part_pm_per_V": 0.28, "clamped_permittivity_along_the_field": 7.94, "vibrations_that_give_most": [{"frequency_cm-1": 212, "part_pm_per_V": 0.06, "kinetic_energy": "64% on Zn, 18% on S and 18% on Mg"}, {"frequency_cm-1": 276, "part_pm_per_V": 0.06, "kinetic_energy": "72% on S and 25% on Zn"}, {"frequency_cm-1": 232, "part_pm_per_V": 0.06, "kinetic_energy": "66% on Zn, 21% on S and 13% on Mg"}]}, "r_pm_per_V": {"r63": 1.39, "r41": 1.35}, "electrons_parts_pm_per_V": {"r63": 1.12, "r41": 1.12}, "ions_parts_pm_per_V": {"r63": 0.27, "r41": 0.23}, "refractive_indices_for_light_polarised": {"across c": 2.226, "along c": 2.225}}, "structure": {"cell": {"a": 5.459, "c": 10.907}, "sites": [["Mg", "2a", 0, 0, 0], ["Zn", "2b", 0, 0, 0.5], ["Zn", "4d", 0, 0.5, 0.25], ["S", "8i", 0.2423, 0.2423, 0.3718]], "relaxed_in": "r²SCAN", "starting_structure": "a calculated one from the Alexandria database"}, "ground_state": {"method": "r²SCAN", "program": "dft", "energy_above_hull_meV_per_atom": 17, "magnetic_order": "none"}, "notes_on_the_results": {"notes": ["The electrons' response keeps r²SCAN's own gap, which is about 3.0 eV on its k-mesh, though a mesh can miss the band edges. The cell is clamped, as above its acoustic resonances, so the part that a piezoelectric strain adds is left out.", "The product n³r is largest for about the same light and field as r.", "The ratio of n³r to the clamped permittivity along the field is largest for about the same light and field as r."]}, "run_times": {"this_property": ["r²SCAN DFPT Raman tensors and χ⁽²⁾ with their ground state (8 atoms, 5×5×5 k-mesh, further k-points of its own for the field's response): 59 s on 16 vCPUs (AMD EPYC).", "r²SCAN DFPT Γ-point phonons, permittivity and Born charges with their ground state (8 atoms, 5×5×5 k-mesh, further k-points of its own for the field's response): 21 s on 16 vCPUs (AMD EPYC).", "Together these used 21 vCPU-minutes."]}}